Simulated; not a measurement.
{"title": "The resistivity that dilute N adds to Al3Ir", "method": "Plane-wave PAW DFT in our DFT code, at 570 eV with a Fermi–Dirac smearing of 0.1 eV. In a small cell of 64 sites, r²SCAN relaxed each defect from one or more shaken starts with no symmetry, and the lowest end was searched for lower electronic and magnetic states in each functional but LAK, which is run without spin, and only where r²SCAN finds no moment. A moment that gains under 0.01 eV is dropped. That form, and up to two within 0.2 eV of it, were then relaxed with their symmetry held in a large cell of 192 sites at the crystal's own lattice, which chose between them. The resistivity is that of a lone defect in the infinite metal, to all orders in the large cell's self-consistent potential (on 3×3×3 k-points), and is averaged over its equivalent sites and orientations. One at.% is one defect for each 100 of the crystal's atoms. Between the sites, a separate search in that small cell began from the host's own relaxed interstitials, with the guest in the place of a neighbouring host atom. Up to five of its lowest new ends were further starts, and were ranked in the large cell too. One is taken if it's lower by about 0.02 eV or more. At the Al site 2b, a separate search in that small cell began with the guest in holes beside the empty site, or in the place of an unlike neighbour that had moved onto it. A few of its lowest new ends were further starts, and were ranked in the large cell too. One is taken if it's lower by about 0.02 eV or more. PBEsol, RPBE and LAK take the same structure, scaled to their own volume of the crystal. It's the cold, dilute limit, with no phonons, clusters or Kondo effect, and with no spin–orbit coupling unless that is named.", "our tests": "In our r²SCAN tests on about ten symmetric defects in six good metals, a denser mesh or a smearing of 0.04 eV changed the resistivity by at most 2%, and a cell of half the size by at most 4% (or 5% for one very weak scatterer). On 28 impurities' places, about twice as many fresh starts of the same kinds found nothing lower by more than about 0.01 eV, but other kinds of start often did. The functionals' spread is no bound on the error. Every guest between the sites also had a separate search, which began with it in a host atom's place. That found a lower form for about one in twelve, all in compounds, and their records give that form or tell of it. About half of all the guests between the sites also had a wider search in VASP, which led to a form lower than ours for about 4% of them, so some of the rest probably have one too. Where H, B, C, N, O, F, P, S, Cl or Ar stands for a host atom, it was also searched from farther off that site. That found a lower form or pair at about one site in five, as their records say. Other guests had that search only in a few roomy hosts. About 600 of the searched sites also had a wider search in VASP, which led to a still lower form or pair at about 4% of them, so some of the rest probably have one too.", "lab check": "This method passed its lab check on elemental metals. The main method differed from the measured residual resistivities of 67 solutes and vacancies, in 12 elemental metals, by 30% on average, where our limit for passing is 35%. The 6 vacancies were off by a factor of 1.6 on average (5 too high), and the 12 solutes in cobalt by a factor of 1.6 on average (11 too low). The worst was a magnetic solute, too low by a factor of 4.9 in r²SCAN, but within a quarter in three other functionals. The main method differed from 6 less certain values, among them Ru's only two, by a factor of 2.3 on average. We found no measurement for Rh, Ir or a compound.", "host": {"formula": "Al3Ir", "structure": "space group P6_3/mmc", "space group": "P6_3/mmc (194)", "a, b and c in r²SCAN, Å": [4.272, 4.272, 7.746], "note": "In our separate runs, at a narrower smearing, this cold crystal has imaginary harmonic phonons in PBEsol and RPBE, though not in r²SCAN."}, "defects": [{"defect": "N between the sites", "the added resistivity in the dilute limit, in µΩ·cm per at.%, as a mean over directions": {"r²SCAN": 35.1, "PBEsol": 34.0, "RPBE": 33.7, "LAK": 34.9}, "the methods' range, as % of their mean": 4, "that resistivity along each axis, in r²SCAN": {"a": 32.7, "c": 39.9}, "that resistivity from the small cell, in r²SCAN": {"relaxed": 65.2, "relaxed, with spin–orbit coupling": 71.5}, "the relaxed defect, in r²SCAN": {"nearest atoms' distances from it, Å (and those of their sites in the perfect crystal)": ["1 Al at 1.90 (1.98)", "1 Al at 1.90 (2.21)", "1 Al at 1.94 (1.83)", "2 Al at 2.02 (2.24)"], "largest move of a host atom, Å": 0.32, "swelling of the crystal at a fixed number of sites, Å³, from the stress": 6.7, "Bader charge, e": -2.66, "host atoms' median Bader charges, e": {"Ir": -5.93}}, "search": {"starts": 8, "of which ended in this form": 7, "next lowest ends, in r²SCAN": [{"eV higher, in the small cell": 1.27, "nearest atoms": {"Al": 3}, "shortest distance, Å": 1.79}]}, "doubts": ["Some of these results are doubtful; see the notes after them."], "notes_on_the_results": {"doubts": ["The small cell's value is 86% higher, so the large one's may not have converged.", "Its r²SCAN energy of formation is about 0.3 eV lower than in the small cell, and so may not have converged."]}}, {"defect": "N begun on the Al site 2b, with a host atom displaced", "the added resistivity in the dilute limit, in µΩ·cm per at.%, as a mean over directions": {"r²SCAN": 118.0, "PBEsol": 96.4, "RPBE": 97.7, "LAK": 114.0}, "the methods' range, as % of their mean": 20, "that resistivity along each axis, in r²SCAN": {"a": 111.0, "c": 131.0}, "that resistivity from the small cell, in r²SCAN": {"relaxed": 63.2, "with the host's atoms left on their sites": 112.0, "relaxed, with spin–orbit coupling": 72.0}, "the relaxed defect, in r²SCAN": {"nearest atoms' distances from it, Å (and those of their sites in the perfect crystal)": ["1 Al at 1.88 (3.42)", "1 Al at 1.94 (1.79)", "2 Al at 2.00 (2.18)", "1 Al at 2.07 (2.45)", "1 Ir at 2.33 (2.22)"], "largest move of a host atom, Å": 2.58, "distance from the site's middle, Å": 1.87, "swelling of the crystal at a fixed number of sites, Å³, from the stress": 4.6, "Bader charge, e": -2.54, "host atoms' median Bader charges, e": {"Ir": -5.89}}, "search": {"starts": 11, "of which ended in this form": 2, "next lowest ends, in r²SCAN": [{"eV higher, in the large cell": 0.56, "nearest atoms": {"Al": 4, "Ir": 1}, "shortest distance, Å": 1.86}, {"eV higher, in the small cell": 1.06, "nearest atoms": {"Al": 2, "Ir": 2}, "shortest distance, Å": 1.81}, {"eV higher, in the large cell": 1.21, "nearest atoms": {"Al": 3}, "shortest distance, Å": 1.82}]}, "doubts": ["Some of these results are doubtful; see the notes after them."], "notes_on_the_results": {"doubts": ["The small cell's value is 46% lower, so the large one's may not have converged.", "A host atom has moved 2.58 Å from its site, so the name says only how the defect began, and the method is less reliable for it.", "Its r²SCAN energy of formation is about 1.9 eV lower than in the small cell, and so may not have converged.", "Even the large cell's outer half moves by 0.06 Å (rms), where under 0.01 is usual, so the defect's resistivity and energy may depend on the cell."]}}, {"defect": "N begun on the Al site 4f, with a host atom displaced", "the added resistivity in the dilute limit, in µΩ·cm per at.%, as a mean over directions": {"r²SCAN": 80.1, "PBEsol": 67.6, "RPBE": 66.3, "LAK": 77.0}, "the methods' range, as % of their mean": 19, "that resistivity along each axis, in r²SCAN": {"a": 76.3, "c": 87.5}, "that resistivity from the small cell, in r²SCAN": {"relaxed": 64.3, "with the host's atoms left on their sites": 83.6, "relaxed, with spin–orbit coupling": 73.3}, "the relaxed defect, in r²SCAN": {"nearest atoms' distances from it, Å (and those of their sites in the perfect crystal)": ["1 Al at 1.87 (2.08)", "2 Al at 1.90 (2.01)", "1 Al at 1.96 (2.64)", "1 Al at 2.02 (2.56)"], "largest move of a host atom, Å": 1.08, "distance from the site's middle, Å": 2.13, "swelling of the crystal at a fixed number of sites, Å³, from the stress": 6.2, "Bader charge, e": -2.65, "host atoms' median Bader charges, e": {"Ir": -5.89}}, "search": {"starts": 6, "of which ended in this form": 1, "next lowest ends, in r²SCAN": [{"eV higher, in the large cell": 0.09, "nearest atoms": {"Al": 4}, "shortest distance, Å": 1.84}, {"eV higher, in the small cell": 1.7, "nearest atoms": {"Al": 3}, "shortest distance, Å": 1.78}, {"eV higher, in the small cell": 3.6, "nearest atoms": {"Al": 4, "Ir": 1}, "shortest distance, Å": 1.86}]}, "doubts": ["Some of these results are doubtful; see the notes after them."], "notes_on_the_results": {"doubts": ["The small cell's value is 20% lower, so the large one's may not have converged.", "A host atom has moved 1.08 Å from its site, so the name says only how the defect began, and the method is less reliable for it.", "Its r²SCAN energy of formation is about 1.1 eV lower than in the small cell, and so may not have converged.", "Even the large cell's outer half moves by 0.03 Å (rms), where under 0.01 is usual, so the defect's resistivity and energy may depend on the cell."]}}, {"defect": "N bound to a vacancy on the Ir site", "the added resistivity in the dilute limit, in µΩ·cm per at.%, as a mean over directions": {"r²SCAN": 88.6, "PBEsol": 74.7, "RPBE": 77.6, "LAK": 87.5}, "the methods' range, as % of their mean": 17, "that resistivity along each axis, in r²SCAN": {"a": 84.2, "c": 97.4}, "that resistivity from the small cell, in r²SCAN": {"relaxed": 88.6, "with the host's atoms left on their sites": 99.7, "relaxed, with spin–orbit coupling": 99.0}, "the relaxed defect, in r²SCAN": {"nearest atoms' distances from it, Å (and those of their sites in the perfect crystal)": ["1 Al at 1.89 (1.70)", "1 Al at 1.91 (1.92)", "1 Al at 1.97 (2.50)", "2 Al at 2.00 (2.16)"], "largest move of a host atom, Å": 0.68, "distance from the site's middle, Å": 2.14, "swelling of the crystal at a fixed number of sites, Å³, from the stress": -3.1}, "search": {"starts": 10, "of which ended in this form": 1, "next lowest ends, in r²SCAN": [{"eV higher, in the small cell": 0.4, "nearest atoms": {"Al": 5}, "shortest distance, Å": 1.87}, {"eV higher, in the small cell": 0.64, "nearest atoms": {"Al": 4}, "shortest distance, Å": 1.84}, {"eV higher, in the small cell": 1.08, "nearest atoms": {"Al": 5}, "shortest distance, Å": 1.9}]}, "doubts": ["Some of these results are doubtful; see the notes after them."], "notes_on_the_results": {"doubts": ["A host atom has moved 0.68 Å from its site, so the name says only how the defect began, and the method is less reliable for it.", "Its r²SCAN energy of formation is about 0.6 eV lower than in the small cell, and so may not have converged.", "Even the large cell's outer half moves by 0.05 Å (rms), where under 0.01 is usual, so the defect's resistivity and energy may depend on the cell."]}}], "series": ["The resistivity of N between the sites in conductors for wiring", "The resistivity of foreign atoms between the sites of Al3Ir", "The resistivity of N in place of an atom in conductors for wiring", "The resistivity of foreign atoms on the Al site 2b of Al3Ir", "The resistivity of foreign atoms on the Al site 4f of Al3Ir", "The resistivity of foreign atoms on the Ir site of Al3Ir"], "structures, in r²SCAN": {"crystal": {"primitive vectors, Å": [[4.2717, 0.0, 0.0], [-2.1359, 3.6994, 0.0], [0.0, 0.0, 7.7458]], "atoms, Å": ["Al 0 0 1.9365", "Al 0 0 5.8094", "Al 0 2.4663 4.4909", "Al 2.1359 1.2331 0.618", "Al 2.1359 1.2331 3.2549", "Al 0 2.4663 7.1278", "Ir 0 2.4663 1.9365", "Ir 2.1359 1.2331 5.8094"], "supercell, in primitive vectors": [[2, 4, 0], [-4, -2, 0], [0, 0, 2]]}, "N between the sites": {"place in the crystal, Å": [0.0, 0.791, 0.126], "nearest atoms, from there": ["N 0 0 0", "Al 0 -0.751 1.743", "Al 0 -0.735 -1.749", "Al 0 1.816 -0.675", "Al -1.95 0.341 0.387", "Al 1.95 0.341 0.387", "Ir 0 1.873 2.033", "Al 2.218 -2.113 -0.758", "Al -2.218 -2.113 -0.758", "Ir -2.248 0.439 -2.171", "Ir 2.248 0.439 -2.171", "Al 0 -3.245 0.478", "Ir 2.145 -2.041 1.816", "Ir -2.145 -2.041 1.816", "Al 0 1.558 -3.333", "Al -2.107 0.512 3.078", "Al 2.107 0.512 3.078", "Ir 0 -3.247 -2.071", "Al 2.166 2.9 1.695", "Al -2.166 2.9 1.695", "Al 2.126 2.889 -2.049", "Al -2.126 2.889 -2.049", "Al 0 4.207 0.539", "Al 2.06 -1.948 -3.373", "Al -2.06 -1.948 -3.373", "Al 0 -3.239 3.106"]}, "N begun on the Al site 2b, with a host atom displaced": {"place in the crystal, Å": [0.0, 0.0, 1.936], "nearest atoms, from there": ["Al 0 -0.189 -0.115", "N 0 0.938 -1.615", "Ir 2.254 -1.15 0.081", "Ir -2.254 -1.15 0.081", "Ir 0 2.534 0.089", "Al -1.997 0.993 -1.472", "Al 1.997 0.993 -1.472", "Al -2.142 1.229 1.256", "Al 2.142 1.229 1.256", "Al 0 -2.549 1.134", "Al 1.968 -1.644 -2.367", "Al -1.968 -1.644 -2.367", "Al 0 0.105 -3.51", "Al 0 2.41 2.557", "Al 2.071 -1.224 2.564", "Al -2.071 -1.224 2.564", "Al 0 2.616 -2.592", "Al 0 0.002 3.912", "Al 2.104 -3.634 -0.284", "Al -2.104 -3.634 -0.284", "Al 2.173 3.629 -0.125", "Al -2.173 3.629 -0.125", "Al 0 -3.787 -1.99", "Al -4.337 0.058 -0.009", "Al 4.337 0.058 -0.009", "Ir 0 -2.46 3.861"]}, "N begun on the Al site 4f, with a host atom displaced": {"place in the crystal, Å": [0.0, 2.466, 4.491], "nearest atoms, from there": ["Al -1.198 -0.994 -0.762", "Al -0.248 1.755 -0.873", "N -1.9 0.738 -0.619", "Al 1.718 -1.126 -1.027", "Al 0.016 -0.034 2.473", "Al 2.001 1.144 0.997", "Al -2.021 1.192 1.223", "Al 0.026 -2.422 1.159", "Ir 0.098 -0.029 -2.762", "Ir 2.248 -1.318 1.418", "Ir 0.007 2.61 1.438", "Ir -2.226 -1.389 1.513", "Al 2.145 1.273 -2.253", "Al -2.207 1.175 -2.44", "Al -0.002 -2.509 -2.557", "Al -3.749 0.03 -0.241", "Al 1.983 3.588 -0.087", "Al -2.159 -3.562 -0.04", "Al 4.169 -0.046 -0.055", "Al 2.168 -3.652 -0.004", "Al -2.079 3.716 -0.023", "Al 0.035 2.404 -3.686", "Al -2.109 -1.2 -3.729", "Al 2.167 -1.158 -3.787", "Al 0.002 2.416 3.907", "Al 2.107 -1.216 3.9", "Al -2.118 -1.21 3.935"]}, "N bound to a vacancy on the Ir site": {"place in the crystal, Å": [0.0, 2.466, 1.936], "nearest atoms, from there": ["Al -0.094 0.055 1.888", "Al 0.364 -0.21 -2.08", "N -1.22 0.704 -1.608", "Al 1.9 1.071 -0.098", "Al 0.022 -2.181 -0.098", "Al -1.984 1.146 0.088", "Al -2.101 -1.083 -1.461", "Al -0.113 2.361 -1.461", "Al 2.155 -1.244 1.409", "Al -2.241 -1.328 1.292", "Al 0.03 2.605 1.292", "Al 2.427 -1.401 -1.298", "Al -1.973 1.139 -3.38", "Ir 2.159 -3.666 0.023", "Ir 4.255 -0.037 0.023", "Ir -4.262 -0.029 0.003", "Ir -2.106 3.705 0.003", "Ir 2.142 3.692 0.014", "Ir -2.126 -3.701 0.014", "Al 2.085 1.173 3.705", "Al 0.027 -2.393 3.705", "Al 2.048 1.236 -3.722", "Al -0.046 -2.392 -3.722", "Al -2.08 1.201 3.779", "Ir 2.157 -1.246 -3.876", "Ir -2.173 -1.264 3.881", "Ir 0.008 2.514 3.881"]}}, "run_times": ["r²SCAN relaxation of the perfect crystal in our DFT code (8 atoms): 17 s on 8 vCPUs (Intel Xeon).", "r²SCAN relaxations from several starts, without symmetry, in our DFT code, 6 runs (64 to 65 atoms): 166 to 2,090 s each on 16 vCPUs (AMD EPYC, AMD EPYC 9755, Intel Xeon, Intel Xeon 6975P-C).", "r²SCAN relaxation in our DFT code, 10 runs (192 to 193 atoms): 323 to 2,507 s each on 16 vCPUs (AMD EPYC, AMD EPYC 9755, Intel Xeon, Intel Xeon Platinum 8488C).", "r²SCAN search for lower electronic states in our DFT code, 4 runs (64 to 65 atoms): 327 to 896 s each on 16 vCPUs (AMD EPYC, AMD EPYC 9R45, Intel Xeon, Intel Xeon 6975P-C).", "PBEsol stresses of the perfect crystal, for its volume, in our DFT code (8 atoms): 14 s on 8 vCPUs (AMD EPYC).", "PBEsol search for lower electronic states in our DFT code, in which at least one calculation stopped for want of memory, 2 runs: 364 to 754 s each on 16 vCPUs (Intel Xeon, Intel Xeon Platinum 8259CL).", "PBEsol search for lower electronic states in our DFT code, 2 runs (64 to 65 atoms): 30 to 32 s each on one H100.", "RPBE stresses of the perfect crystal, for its volume, in our DFT code (8 atoms): 41 s on 8 vCPUs (Intel Xeon).", "RPBE search for lower electronic states in our DFT code, 4 runs (64 to 65 atoms): 249 to 608 s each on 16 vCPUs (Intel Xeon, Intel Xeon 6975P-C).", "r²SCAN residual resistivity in our DFT code, 11 runs (64 to 193 atoms): 132 to 659 s each on 16 vCPUs (AMD EPYC, AMD EPYC 9R45, Intel Xeon, Intel Xeon 6975P-C).", "PBEsol residual resistivity in our DFT code, 4 runs (192 to 193 atoms): 191 to 419 s each on 16 vCPUs (AMD EPYC, AMD EPYC 9R45, Intel Xeon).", "RPBE residual resistivity in our DFT code, 4 runs (192 to 193 atoms): 219 to 512 s each on 16 vCPUs (AMD EPYC, Intel Xeon).", "LAK stresses of the perfect crystal, for its volume, in our DFT code (8 atoms): 46 s on 8 vCPUs (AMD EPYC).", "LAK residual resistivity in our DFT code, 4 runs (192 to 193 atoms): 294 to 520 s each on 16 vCPUs (AMD EPYC, Intel Xeon 6975P-C).", "r²SCAN+SOC residual resistivity in our DFT code, in which at least one calculation stopped for want of memory, 4 runs: 3 to 159 s each on 16 vCPUs (AMD EPYC, AMD EPYC 9755, Intel Xeon 6975P-C).", "r²SCAN+SOC residual resistivity in our DFT code, 4 runs (64 to 65 atoms): 44 to 70 s each on one H100.", "r²SCAN single point on the perfect supercell in our DFT code, 2 runs (64 to 192 atoms): 21 to 31 s each on 16 vCPUs (AMD EPYC).", "PBEsol single point on the perfect supercell in our DFT code (192 atoms): 37 s on 16 vCPUs (AMD EPYC).", "RPBE single point on the perfect supercell in our DFT code (192 atoms): 35 s on 16 vCPUs (AMD EPYC).", "r²SCAN stresses of the perfect crystal, for its volume, in our DFT code (8 atoms): 36 s on 8 vCPUs (AMD EPYC).", "PBEsol search for lower electronic states in our DFT code, 2 runs (64 atoms): 300 to 309 s each on 16 vCPUs (AMD EPYC 9755)."]}